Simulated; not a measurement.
{"formula": "AgAu4Ge", "space_group": "Amm2", "property": "optical response and colour of a metal", "method": {"name": "r²SCAN", "program": "dft", "known_error": "In our tests on 21 metals, its reflectance near 633 nm missed the measured one by 4 percentage points in the median, but by 19 to 28 in copper, TiN and AuAl₂, and in an earlier test by 38 in VN."}, "notes": ["The spectrum is that of independent particles, without local fields or spin–orbit coupling. The free electrons' damping isn't calculated, but taken as 0.1 eV. The transitions between bands are smeared by 0.1 eV, and their lifetimes, which would smooth peaks and dips, are left out.", "A reflectance is a flat surface's at normal incidence, and the colour is that of its mirror reflection in daylight. They and ε are means over polarisations. The film is free-standing and has that mean ε, and the sunlight is AM1.5G. The sphere is far smaller than the wavelength, and a value for a range is a mean over photon energy.", "r²SCAN puts the filled d bands of Au too high, so any transitions from them begin too low, in a true metal by some tenths of an eV.", "The lowest plasmon is taken as the first energy at which ε₁ rises through zero with an ε₂ under 2, or under 5 if that zero is sharp."], "structure": {"cell": {"a": 4.831, "b": 2.886, "c": 15.179}, "sites": [["Ag", "2a", 0, 0, 0], ["Au", "2a", 0, 0, 0.333], ["Au", "2a", 0, 0, 0.6658], ["Au", "2b", 0.5, 0, 0.1098], ["Au", "2b", 0.5, 0, 0.4428], ["Ge", "2b", 0.5, 0, 0.7794]], "relaxed_in": "r²SCAN", "starting_structure": "a calculated one from the Alexandria database"}, "values": {"unscreened_plasma_energy_of_free_electrons_eV": 6.51, "least_unscreened_plasma_energy_over_polarisations_eV": 5.98, "polarisation_of_plasmon_and_onset": "along a", "lowest_plasmon_eV": null, "interband_onset_eV": null, "reflectance_percent": {"450 nm": 62, "550 nm": 73, "633 nm": 75, "650 nm": 75}, "permittivity_at_633_nm": {"ε1": -18, "ε2": 16}, "interband_ε2": {"0.5 eV": 87, "0.75 eV": 90, "1 eV": 55, "1.25 eV": 31, "1.5 eV": 24, "2 eV": 15, "3 eV": 8.2, "5 eV": 5.3}, "plasmonic_quality_−ε1/ε2_at_633_nm": 1.1, "colour_CIELAB": {"L*": 88, "a*": -1, "b*": 9, "C*": 9}, "sunlight_absorbed_by_an_opaque_piece_percent": 25, "daylight_through_a_10_nm_film_percent": 27, "width_of_hyperbolic_range_eV": 0.0, "absorption_of_a_small_sphere_in_water_um2_per_um3": {"400 to 700 nm": 19, "700 to 1350 nm": 2.7}, "mean_interband_ε2_from_800_to_2500_nm": 59}, "ground_state": {"method": "r²SCAN", "program": "dft", "energy_above_hull_meV_per_atom": 103, "magnetic_order": "none"}, "notes_on_the_results": {"notes": ["The free electrons' plasma energy is 6.51 eV (7.0 along a, 6.5 along b and 6.0 along c). The plasmon is given for light polarised along a, where the crystal conducts best. That polarisation's ε₁ first rises through zero at 8.59 eV, but with an ε₂ of 3.0 that is too damped to count as a plasmon. With such a loss a zero counts only if its width is under a fifth of its energy, and this one's width is more than that energy. That polarisation has no plasmon up to 22 eV.", "Up to 8 eV, the mean ε₂ of the transitions between bands has a local peak of 106 at 0.6 eV. For light polarised along a, the ε₂ of the transitions between bands is already over 1 at 0.3 eV, the lowest energy that is looked at, so no onset is given.", "At 633 nm, by axis, ε is −20 + 17i along a, −21 + 15i along b and −12 + 18i along c. Depending on the polarisation, it reflects 77% along a, 80% along b and 68% along c, a contrast of 12 points.", "The absorption of a small sphere of it in water has no strong, clear peak between 0.5 and 5 eV, but rises to 90 μm² per μm³ by 5 eV. The sphere's plasmon needs ε₁ near −3.5 and a small ε₂."]}, "run_times": {"this_property": ["r²SCAN single point with independent-particle optics (6 atoms, 540 k-points, 270-point k-mesh for the optics, 88 bands, k·p interpolation between the k-points): 77 s on 4 vCPUs (AMD EPYC)."]}}